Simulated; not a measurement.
{"series": "Core levels after adsorption of H2S on metals with adsorbed O", "what_changes": "the metal, with its usual cover of O", "about": "These values are gathered from the members' own records, and the series may have further members that aren't given here. A pair of members is compared in the methods that have both. The methods disagree on it if two put it in opposite orders, each by more than any stated margin, and it's otherwise too close to tell if one is within that margin. Signs are counted likewise. A percentage is null where the mean size is within the margin. Agreement between methods doesn't show that they're right.", "quantities": [{"quantity": "S 2p3/2 binding energy from the Fermi level, in eV", "methods_and_checks": ["Plane-wave PAW DFT in VASP 6.6.1, as the difference of total energies with and without a core hole, corrected on a surface for the hole's periodic images. Each functional takes the same structure, which r²SCAN+rVV10 in our DFT code relaxed, mostly from a learned potential's proposal. Each element's binding energies are tied to one measured line, so the functionals' agreement on their size shows little, and it's their changes between members that test them. The runs have a frozen core, and on our test molecules r²SCAN's 2p shifts of Al, Si, P and S were on average 6 to 7% larger than all-electron PySCF's, by up to 0.6 eV, and some metals' were off by as large a share or more. A small shift whose initial- and final-state parts nearly cancel can be off by a larger one. A member with unlike atoms of an element gives the sort that its note names. Unless the quantity names an element, that atom can be of another element from one member to the next, as the one that binds comes first. Outside metals each face has its own zero, its vacuum level, so a change of binding energy between faces includes that of their potentials, and spectra wouldn't show it as it stands. Members can differ in their site and coverage, and their own records have the known errors."], "members": [{"member": "Mo(110), with half a layer of O in threefold hollows (2×1)", "note": "2p3/2 of S in H2S, bonded to 2 H, and to Mo of the surface", "r²SCAN": 164.14, "RPBE": 164.1, "PBEsol": 164.04}, {"member": "Ru(0001), with a quarter layer of O in hcp hollows (2×2)", "note": "2p3/2 of S in H2S, bonded to 2 H, and to Ru of the surface", "r²SCAN": 163.76, "RPBE": 163.76, "PBEsol": 163.69}, {"member": "Ir(111), with a quarter layer of O in fcc hollows (2×2)", "note": "2p3/2 of S in H2S, bonded to 2 H, and to Ir of the surface", "r²SCAN": 163.82, "RPBE": 163.84, "PBEsol": 163.78}], "agreement": {"margin": 0.1, "all methods": {"on_each_member's_sign": {"agree": 3, "disagree": 0}, "on_each_pair's_order": {"agree": 2, "disagree": 0, "too_close_to_tell": 1}}, "RPBE against r²SCAN": {"on_each_member's_sign": {"agree": 3, "disagree": 0}, "on_each_pair's_order": {"agree": 2, "disagree": 0, "too_close_to_tell": 1}, "mean_difference": -0.00667, "mean_absolute_difference_as_percent_of_the_mean_size": 0.0, "mean_absolute_difference_in_changes_between_members_as_percent_of_their_mean_size": 15.8}, "PBEsol against r²SCAN": {"on_each_member's_sign": {"agree": 3, "disagree": 0}, "on_each_pair's_order": {"agree": 2, "disagree": 0, "too_close_to_tell": 1}, "mean_difference": -0.07, "mean_absolute_difference_as_percent_of_the_mean_size": 0.0, "mean_absolute_difference_in_changes_between_members_as_percent_of_their_mean_size": 15.8}}}, {"quantity": "shift from free H2S's S bonded to 2 H, in eV", "methods_and_checks": ["Plane-wave PAW DFT in VASP 6.6.1, as the difference of total energies with and without a core hole, corrected on a surface for the hole's periodic images. Each functional takes the same structure, which r²SCAN+rVV10 in our DFT code relaxed, mostly from a learned potential's proposal. Each element's binding energies are tied to one measured line, so the functionals' agreement on their size shows little, and it's their changes between members that test them. The runs have a frozen core, and on our test molecules r²SCAN's 2p shifts of Al, Si, P and S were on average 6 to 7% larger than all-electron PySCF's, by up to 0.6 eV, and some metals' were off by as large a share or more. A small shift whose initial- and final-state parts nearly cancel can be off by a larger one. A member with unlike atoms of an element gives the sort that its note names. Unless the quantity names an element, that atom can be of another element from one member to the next, as the one that binds comes first. Outside metals each face has its own zero, its vacuum level, so a change of binding energy between faces includes that of their potentials, and spectra wouldn't show it as it stands. Members can differ in their site and coverage, and their own records have the known errors."], "members": [{"member": "Mo(110), with half a layer of O in threefold hollows (2×1)", "note": "2p3/2 of S in H2S, bonded to 2 H, and to Mo of the surface; counted from free H2S's S bonded to 2 H", "r²SCAN": -0.97, "RPBE": -1.2, "PBEsol": -1.01}, {"member": "Ru(0001), with a quarter layer of O in hcp hollows (2×2)", "note": "2p3/2 of S in H2S, bonded to 2 H, and to Ru of the surface; counted from free H2S's S bonded to 2 H", "r²SCAN": -1.23, "RPBE": -1.42, "PBEsol": -1.2}, {"member": "Ir(111), with a quarter layer of O in fcc hollows (2×2)", "note": "2p3/2 of S in H2S, bonded to 2 H, and to Ir of the surface; counted from free H2S's S bonded to 2 H", "r²SCAN": -0.66, "RPBE": -0.89, "PBEsol": -0.69}], "agreement": {"margin": 0.1, "all methods": {"on_each_member's_sign": {"agree": 3, "disagree": 0}, "on_each_pair's_order": {"agree": 3, "disagree": 0}}, "RPBE against r²SCAN": {"on_each_member's_sign": {"agree": 3, "disagree": 0}, "on_each_pair's_order": {"agree": 3, "disagree": 0}, "mean_difference": -0.217, "mean_absolute_difference_as_percent_of_the_mean_size": 22.7, "mean_absolute_difference_in_changes_between_members_as_percent_of_their_mean_size": 7.0}, "PBEsol against r²SCAN": {"on_each_member's_sign": {"agree": 3, "disagree": 0}, "on_each_pair's_order": {"agree": 3, "disagree": 0}, "mean_difference": -0.0133, "mean_absolute_difference_as_percent_of_the_mean_size": 3.5, "mean_absolute_difference_in_changes_between_members_as_percent_of_their_mean_size": 12.3}}}, {"quantity": "shift from the substrate's own line, of a surface atom that the species has changed, in eV", "methods_and_checks": ["Plane-wave PAW DFT in VASP 6.6.1, as the difference of total energies with and without a core hole, corrected on a surface for the hole's periodic images. Each functional takes the same structure, which r²SCAN+rVV10 in our DFT code relaxed, mostly from a learned potential's proposal. Each element's binding energies are tied to one measured line, so the functionals' agreement on their size shows little, and it's their changes between members that test them. The runs have a frozen core, and on our test molecules r²SCAN's 2p shifts of Al, Si, P and S were on average 6 to 7% larger than all-electron PySCF's, by up to 0.6 eV, and some metals' were off by as large a share or more. A small shift whose initial- and final-state parts nearly cancel can be off by a larger one. A member with unlike atoms of an element gives the sort that its note names. Unless the quantity names an element, that atom can be of another element from one member to the next, as the one that binds comes first. Outside metals each face has its own zero, its vacuum level, so a change of binding energy between faces includes that of their potentials, and spectra wouldn't show it as it stands. Members can differ in their site and coverage, and their own records have the known errors."], "members": [{"member": "Mo(110), with half a layer of O in threefold hollows (2×1)", "note": "3d5/2 of surface Mo bonded to O and 10 Mo, and to S of the species", "r²SCAN": 0.17, "RPBE": 0.13, "PBEsol": 0.13}, {"member": "Ru(0001), with a quarter layer of O in hcp hollows (2×2)", "note": "3d5/2 of surface Ru bonded to 9 Ru, and to S of the species", "r²SCAN": -0.35, "RPBE": -0.32, "PBEsol": -0.31}, {"member": "Ir(111), with a quarter layer of O in fcc hollows (2×2)", "note": "4f7/2 of surface Ir bonded to 9 Ir, and to S of the species", "r²SCAN": -0.29, "RPBE": -0.29, "PBEsol": -0.29}], "agreement": {"margin": 0.1, "all methods": {"on_each_member's_sign": {"agree": 3, "disagree": 0}, "on_each_pair's_order": {"agree": 2, "disagree": 0, "too_close_to_tell": 1}}, "RPBE against r²SCAN": {"on_each_member's_sign": {"agree": 3, "disagree": 0}, "on_each_pair's_order": {"agree": 2, "disagree": 0, "too_close_to_tell": 1}, "mean_difference": -0.00333, "mean_absolute_difference_as_percent_of_the_mean_size": 8.6, "mean_absolute_difference_in_changes_between_members_as_percent_of_their_mean_size": 13.5}, "PBEsol against r²SCAN": {"on_each_member's_sign": {"agree": 3, "disagree": 0}, "on_each_pair's_order": {"agree": 2, "disagree": 0, "too_close_to_tell": 1}, "mean_difference": 0.0, "mean_absolute_difference_as_percent_of_the_mean_size": 9.9, "mean_absolute_difference_in_changes_between_members_as_percent_of_their_mean_size": 15.4}}}]}